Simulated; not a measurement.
{"formula": "Cr4GaSnN2", "space_group": "P-6m2", "property": "magnetic ground state among collinear orders", "method": {"name": "r²SCAN", "program": "dft", "known_error": "On metals of V to Ni other than oxides and halides in our tests, it told rightly whether a magnet has a net moment or is an antiferromagnet in 82 of 96, made strong magnets' net moments 14% too large on average, and gave moments to 13 of 22 that have no magnetic order. Its competing phases and elements may have used any of our builds. Put on one zero, their energies agreed within 0.13 meV per atom in nine of ten, but about one magnetic run in fifty ended in another state."}, "notes": ["The moments are spins alone, and a site's is that within a sphere whose radius is about 0.4 of its atom's shortest bond.", "A label such as Cr1 counts that element's sites, in the structure's order.", "The values with spin–orbit coupling rest on a further run, with no atom moved and the spins started along c. All the others leave it out.", "Plain r²SCAN's moments in the antiferromagnetic metals that we tested were about right where the measured ones are large, but 1 to 2 μB too high where those are about 2 μB or less. Plain r²SCAN also gives moments, small or large, to many metals that have no magnetic order.", "r²SCAN's large moments on Cr made several metals' volumes over 5% too large in our tests."], "caution": "Some of these results are doubtful; see the notes after them.", "values": {"magnetic_order": "antiferromagnetic", "kind_of_order_is_decided_in_this_method": true, "net_moment_μB_per_formula_unit": 0.0, "site_moments_μB": {"Cr1": [2.65, -2.65], "Cr2": [1.72, -1.72], "Ga": [0.06, -0.06], "N": [0.05, -0.05]}, "with_spin_orbit": {"sizes_of_spin_moments_μB": {"Cr": {"from": 1.73, "to": 2.64}}}, "without_it_on_the_same_k_points": {"sizes_of_spin_moments_μB": {"Cr": {"from": 1.73, "to": 2.64}}}, "list_of_orders": [{"order": "the ground state's order (spins opposed in all of the Cr1–Cr2 pairs at 2.69 Å, all at 4.07 Å, none of the Cr2–Cr2 pairs at 4.12 Å and all of the Cr1–Cr1 pairs at 4.48 Å)", "energy_meV_per_magnetic_atom": -19.9}, {"order": "spins opposed in all of the Cr1–Cr2 pairs at 2.69 Å, all at 4.07 Å, all of the Cr2–Cr2 pairs at 4.12 Å and all of the Cr1–Cr1 pairs at 4.48 Å", "energy_meV_per_magnetic_atom": -2.0}, {"order": "spins opposed in all of the Cr1–Cr2 pairs at 2.69 Å, all at 4.07 Å, none of the Cr2–Cr2 pairs at 4.12 Å and none of the Cr1–Cr1 pairs at 4.48 Å", "energy_meV_per_magnetic_atom": 0}]}, "structure": {"cell": {"a": 3.05, "c": 12.663}, "sites": [["Cr", "2g", 0, 0, 0.323], ["Cr", "2h", "1/3", "2/3", 0.1626], ["Ga", "1a", 0, 0, 0], ["Sn", "1d", "1/3", "2/3", 0.5], ["N", "2i", "2/3", "1/3", 0.2357]], "relaxed_in": "r²SCAN", "starting_structure": "a calculated one from the Open Quantum Materials Database"}, "ground_state": {"method": "r²SCAN", "program": "dft", "energy_above_hull_meV_per_atom": 140}, "notes_on_the_results": {"notes": ["By their coarse meshes of k-points, the list's energies can be several meV off.", "Spins are opposed in all of the Cr1–Cr2 pairs at 2.69 Å and in none of the Cr1–Cr1 pairs at 3.05 Å. The pairs that N bridges at over 140° are Cr–N–Cr at 4.07 Å (176°), all opposed.", "This is the lowest state found from 24 collinear starts. The list's distances and energies, per Cr, are from rougher runs with fewer k-points, on the structure relaxed from parallel spins. With the full k-points, and relaxed only where that promised a gain, this state lies 19.3 meV per Cr below the state that parallel spins led to. Relaxing this order promised next to no gain, so its structure is the one to which the parallel start relaxed. Some spins of a parallel start turned over by themselves, so there is no relaxed parallel state to compare with. The list leaves out further states, from +16.7 up."]}}